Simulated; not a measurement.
{"formula": "AgBO2", "space_group": "Cc", "property": "dielectric response", "method": {"name": "r²SCAN perturbation theory, at 0 K", "program": "dft", "known_error": "In our tests against measurements, in r²SCAN, electronic permittivities under 5, in transition metals' compounds, were typically 10% off (4 crystals), and static ones under 20 were 4% off (85, mostly measured at room temperature)."}, "notes": ["The indices and the reflectance, at normal incidence, hold well below the gap and above the vibrations, and the polarisability is by Clausius and Mossotti's relation. A single permittivity is a mean over directions, and the single index and the reflectance follow from the mean electronic permittivity. The principal indices are listed lowest first, and the birefringence is their spread.", "Tensors have x along a and y in the plane of a and b, and a Born tensor is that of the atom at its site's listed position, with a row for each direction of the field. An element's sites are numbered in the structure's order.", "The listed frequencies are harmonic, at Γ and transverse, with each degenerate set given once. Stability away from Γ wasn't calculated.", "The static permittivity is for a cell that keeps its shape, so it leaves out any part from a piezoelectric strain.", "The remaining notes are on the crystal's structure and ground state.", "r²SCAN puts Cu's and Ag's filled d levels too high, so such a compound's gap is typically 0.8 to 1.5 eV too narrow, and can close."], "caution": "The crystal's structure or ground state is in some doubt; see the notes after the results.", "structure": {"cell": {"a": 4.263, "b": 12.31, "c": 4.413, "beta": 99.51}, "sites": [["Ag", "4a", 0, 0.2405, 0], ["B", "4a", 0.1445, 0.0493, 0.6115], ["O", "4a", 0.0832, 0.0366, 0.2938], ["O", "4a", 0.2612, 0.1445, 0.7315]], "relaxed_in": "r²SCAN", "starting_structure": "a calculated one from the Open Quantum Materials Database"}, "values": {"static_permittivity": 5.79, "electronic_permittivity": 3.3, "ionic_permittivity": 2.49, "refractive_index": 1.82, "principal_refractive_indices": [1.76, 1.788, 1.898], "birefringence": 0.138, "reflectance_below_the_gap": 0.084, "electronic_polarisability_Å3_per_formula_unit": 5.91, "static_permittivity_tensor": [[4.76, 0, 1.02], [0, 5.46, 0], [1.02, 0, 7.17]], "electronic_permittivity_tensor": [[3.12, 0, 0.11], [0, 3.2, 0], [0.11, 0, 3.58]], "born_charges_e": [{"site": "Ag", "mean": 1.07, "tensor": [[1.09, -0.48, -0.21], [-0.37, 1.07, 0.15], [-0.23, 0.21, 1.06]]}, {"site": "B", "mean": 2.3, "tensor": [[0.72, 0.48, -0.15], [0.84, 3.3, 0.49], [-0.12, -0.18, 2.88]]}, {"site": "O1", "mean": -1.73, "tensor": [[-0.56, 0.26, 0.26], [0.25, -2.07, -0.83], [0.17, -0.66, -2.55]]}, {"site": "O2", "mean": -1.65, "tensor": [[-1.25, -0.18, 0.1], [-0.5, -2.3, -0.51], [0.18, -0.28, -1.39]]}], "infrared_active_frequencies_cm-1": [52, 76, 81, 119, 135, 145, 227, 262, 308, 433, 447, 619, 634, 682, 716, 743, 1083, 1199, 1235, 1326, 1388], "permittivity_that_each_adds": [0.32, 0.29, 0.83, 0.02, 0.08, 0.0, 0.0, 0.07, 0.14, 0.05, 0.0, 0.05, 0.0, 0.07, 0.01, 0.03, 0.01, 0.22, 0.0, 0.27, 0.02], "other_optical_frequencies_cm-1": [], "highest_polar_longitudinal_frequency_cm-1": 1489}, "ground_state": {"method": "r²SCAN", "program": "dft", "energy_above_hull_meV_per_atom": 63, "magnetic_order": "none"}, "notes_on_the_results": {"notes": ["Of the 2.49 that the ions add to the mean permittivity, 0.83 comes from the vibration at 81 cm⁻¹ (kinetic energy 54% O, 27% Ag and 19% B), 0.32 from that at 52 cm⁻¹ (81% Ag and 14% O) and 0.29 from that at 76 cm⁻¹ (82% Ag and 14% O). The polar vibrations' mean frequency, weighted by what each adds and taken over inverse squares, is 90 cm⁻¹.", "The lowest optical vibration's kinetic energy is 81% Ag and 14% O, and the highest one's 71% B and 29% O.", "The remaining notes are on the crystal's structure and ground state.", "Another structure of this formula, one from the Materials Project in space group Pbcn, lies 63 meV per atom below the crystal."]}, "run_times": {"this_property": ["r²SCAN DFPT Γ-point phonons, permittivity and Born charges with their ground state (8 atoms, 135 k-points, further k-points of its own for the field's response): 34 s on 16 vCPUs (AMD EPYC)."]}}